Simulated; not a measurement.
{"formula": "Nb2RhIr3", "space_group": "Cmmm", "property": "plasma frequency and Fermi velocity", "method": {"name": "r²SCAN", "program": "The DFT code and BoltzTraP2 26.3.1", "known_error": "In our tests on 28 metals, its plasma frequencies missed the measured ones by 13% in the median and were mostly too high, most of all in the magnets Fe and FeSn, at 1.7 and 2.6 times the measured."}, "notes": ["BoltzTraP2 interpolated the bands from 6562 irreducible k-points. The sums over the Fermi surface are at 300 K, without spin–orbit coupling. The plasma frequency is Drude's, unscreened. All electrons are taken to have one mean free path λ, which isn't calculated. Correlations that make electrons heavier are left out."], "structure": {"cell": {"a": 3.93, "b": 12.019, "c": 3.85}, "sites": [["Nb", "4i", 0, 0.3439, 0], ["Rh", "2a", 0, 0, 0], ["Ir", "2c", 0.5, 0, 0.5], ["Ir", "4j", 0, 0.1657, 0.5]], "relaxed_in": "r²SCAN", "starting_structure": "a calculated one from the Alexandria database"}, "values": {"plasma_frequency_eV": 4.05, "rms_fermi_velocity_1e5_m_per_s": 4.36, "resistivity_times_mean_free_path_1e-16_ohm_m2": 14.6, "lowest_plasma_frequency_eV": 3.07, "highest_plasma_frequency_eV": 4.96, "resistivity_times_mean_free_path_along_best_axis_1e-16_ohm_m2": 9.72, "resistivity_times_mean_free_path_along_worst_axis_1e-16_ohm_m2": 23.0}, "ground_state": {"method": "r²SCAN", "program": "dft", "energy_above_hull_meV_per_atom": 3, "magnetic_order": "none"}, "notes_on_the_results": {"notes": ["The plasma frequency is 4.96 eV along a, 3.90 along c and 3.07 along b, with a root mean square of 4.05. On their own k-mesh, these sums have 0.50 states per eV and atom at the Fermi level.", "The resistivity times λ is 9.72 × 10⁻¹⁶ Ω m² along a, 17.0 along c and 23.0 along b, with a harmonic mean of 14.6."]}, "run_times": {"this_property": ["r²SCAN single point with band energies, 5 runs (6 atoms, 480 k-points): from 15 s (bands at 149 k-points) to 29 s (bands at 320 k-points) on 4 vCPUs (AMD EPYC), summing to 1.9 min.", "r²SCAN single point with band energies, 9 runs (6 atoms, 480 k-points): from 9 s (bands at 375 k-points) to 21 s (bands at 961 k-points) on 16 vCPUs, summing to 2.1 min.", "BoltzTraP2, band interpolation and Boltzmann transport, 4 runs (6 atoms, 7 bands): from 7 s (149 irreducible k-points) to 38 s (2,448 irreducible k-points) on 4 vCPUs (AMD EPYC), summing to 66 s.", "BoltzTraP2, band interpolation and Boltzmann transport (6 atoms, 7 bands, 6,562 irreducible k-points): 2.4 min on 32 vCPUs (AMD EPYC).", "Together these used 2.0 vCPU-hours."]}}